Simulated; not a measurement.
{"what": "The passage of one He atom from the gas through monolayer 1H-MoS₂ with O in place of one S of the upper face.", "series": ["Gases through monolayer 1H-MoS₂ with O in place of one S of the upper face (the gas changes)", "He through openings in monolayer 1H-MoS₂ (the opening changes)", "He through sheets with O in place of one chalcogen of the upper face (the sheet changes)"], "method": "Plane-wave PAW DFT in VASP 6.6.1, with Gaussian smearing of 0.01 eV, and a correction of the energy for the cell's dipole. Structures, and every value that names no other method, are from r²SCAN+rVV10 on Γ alone, at its own lattice constant. Structures, paths and vibrations are on quicker settings (450 eV, coarser grids and softer datasets), and the values under energies are single points at 500 eV. At each minimum and top the next lower total moment was tried too. So was the next higher, if the free guest and the empty sheet have that much, if moments were opposed, or if the gap for turning a spin was under 1.2 eV. Where a low-lying state had two or more unpaired electrons on separate atoms, one start with those opposed was tried as well. The values of HSE06+D3(BJ), rev-vdW-DF2, RPBE+D3(0) are single points at those structures, from r²SCAN+rVV10's lowest spin state and any of another total within 0.4 eV, and not their own minima or saddles. HSE06's coarse exchange grid moves a helium atom's energy with its place, so each of its values counts from the lone atom at that same place. D3 is added by the library dftd3, with no three-body term. Each value under energies includes the change that r²SCAN+rVV10 gave on a shifted 2×2 k-mesh. The periodic cell is neutral, with one guest, and the sheet free-standing, with no substrate or field. Spin is collinear, with no spin–orbit coupling. Energies are static, with no zero-point or thermal terms, except where they say so.", "search": "The learned potential PET-MAD-S 1.6 proposed the structures. It relaxed the gas from 36 random places and turns within the sheet, each at a fixed height and within 2.0 Å of the defect's middle, and from ten above it. From 5 of the lowest of those in which the gas and the sheet stayed whole, it pulled the gas out to both sides, which gave 5 whole ways through. r²SCAN+rVV10 followed the lowest from end to end, by our own optimiser: each image was relaxed across the path, with a spring to its proposed place, and the saddles of any highest humps were then converged with no spring. A saddle's order was tested only in the gas's own vibrations. Minima were relaxed in r²SCAN+rVV10 with every atom free and the cell fixed. No way was tried on which the gas comes out in pieces or changes atoms with the sheet, and reactions weren't searched for, so a lower route or minimum may exist.", "lab_check": "This kind missed four of its five marks against measurements, in r²SCAN+rVV10, one of them only for want of two rates. The barriers out of bilayer silica's cage for Ar, Kr and Xe are 1% under, 11% over and 22% over those that we infer from release temperatures on Ru (Zhong et al., Adv. Funct. Mater. 29, 1806583), so their rise from Ar to Xe is 57% too steep. Ten wells on graphene are 19% deeper in all than values scaled from graphite's, and neon's twice as deep. Three wells' heights are within 4%. Of twelve measured limits on rates through perfect sheets, ten are met, and for two we have no rate. We found no measured barrier for a known vacancy, boundary or hole, so those are unchecked.", "known_errors": "The search can miss a lower path or minimum. Eight random cases were searched again, harder and from another seed: seven gave the same within 2 meV, and one a top 16% higher. In cells 1.8 times as large, three cases on graphene and h-BN had tops and wells within 7%. The other functionals are at the main one's lattice constant, so part of their spread is strain. In graphene and h-BN, RPBE gains about 0.8 eV for each Å by which the sheet's bonds lengthen in all, which can be most of a low barrier, and rev-vdW-DF2 a third of that. On the chalcogenides that turns the relaxations' noise into up to 0.01 eV, or all of helium's well. ", "definitions": "Energies count from the free, relaxed gas and the empty sheet, unless they say otherwise. The path runs from above the sheet to below it. A height is that of the gas's centre of mass over the sheet's middle plane, as that lies about the opening. A well is a minimum in which the gas is whole, and none of its atoms lies within 1.2 times their covalent radii's sum of one of the sheet's. A minimum that fails that test counts as bonded, but for a noble gas's. The energy that is simply called the well's is that of the lowest before the path's first hump, or where the faces are alike, of any deeper one after its last, whose mirror image would come first. One within the opening is any between the first and last humps, and can lie outside the sheet. The contacts are the shortest, and the tightest for the atoms' covalent radii, and needn't be whole shells. An element's widening is the mean move, away from the gas and within the sheet's plane, of its atom that is nearest to the gas and any up to 0.3 Å further.", "empty_sheet": {"cell": "Mo27S53O1", "lattice_constant_A": 3.176, "faces_are_alike": false, "widest_straight_channel_radius_to_the_nuclei_A": 1.78, "cell_moment_muB": 0, "gap_between_the_cells_levels_at_Γ_eV": {"r²SCAN+rVV10": 1.69, "HSE06+D3(BJ)": 2.12}, "about": "It was relaxed from the lowest form that an earlier search, in our DFT code, had found from starts near the plain cut. One whose atoms have hopped to other sites could be lower.", "largest_move_as_the_opening_relaxed_A": 0.17}, "free_gas": {"moment_muB": 0}, "energies": {"top_over_the_free_gas_eV": {"r²SCAN+rVV10": 5.46, "HSE06+D3(BJ)": 5.41, "rev-vdW-DF2": 5.52, "RPBE+D3(0)": 5.68}, "well_over_the_free_gas_eV": {"r²SCAN+rVV10": -0.019, "HSE06+D3(BJ)": -0.031, "rev-vdW-DF2": -0.029, "RPBE+D3(0)": -0.033}, "top_over_the_well_eV": {"r²SCAN+rVV10": 5.48, "HSE06+D3(BJ)": 5.44, "rev-vdW-DF2": 5.55, "RPBE+D3(0)": 5.71}}, "agreement": {"top_over_the_free_gas": "The 4 functionals span 0.27 eV (5% of r²SCAN+rVV10's value), and agree on the sign.", "well_over_the_free_gas": "The 4 functionals span 0.014 eV (74% of r²SCAN+rVV10's value), and agree on the sign."}, "the_gas's_vibrations_per_cm": {"about": "Harmonic, with the sheet held still, and negative where imaginary. Those under about 100 are within the noise.", "at_the_top": [784, 816], "along_the_path": 211}, "what_zero_point_energy_would_add_to_the_top_eV": 0.099, "rates": {"about": "Passages a second through one opening, from the gas at 1 bar, by harmonic transition-state theory with no tunnelling: the prefactor times exp(−top/kT). The prefactor has the ideal gas's free energy, and its vibrations and zero-point energy, free and at the top, with the sheet held still and soft or imaginary modes taken as at least 50 cm⁻¹. It counts one saddle, however many alike there are, and assumes that the opening is empty, so it's rough, by a factor of ten or more. A method whose rate would exceed that at which the gas arrives at the channel is left out.", "at_25_C": {"the_gas's_entropy_J_per_mol_K": 126, "log10_of_arrivals_per_s": 8.9, "log10_of_the_prefactor_per_s": 5.6, "log10_of_the_rate_per_s": {"r²SCAN+rVV10": -86.7, "HSE06+D3(BJ)": -85.8, "rev-vdW-DF2": -87.7, "RPBE+D3(0)": -90.4}, "spread_in_decades": 4.6}, "at_400_C": {"the_gas's_entropy_J_per_mol_K": 143, "log10_of_arrivals_per_s": 8.7, "log10_of_the_prefactor_per_s": 6.2, "log10_of_the_rate_per_s": {"r²SCAN+rVV10": -34.7, "HSE06+D3(BJ)": -34.3, "rev-vdW-DF2": -35.1, "RPBE+D3(0)": -36.3}, "spread_in_decades": 2.0}}, "well_before_the_top": {"height_A": 4.08, "from_the_axis_A": 0.43, "closest_contacts_A": ["He to O 3.02", "He to S 3.66", "He to S 3.72"], "bader_charge_e": 0.0, "largest_move_of_a_sheet_atom_A": 0.0, "cell_moment_muB": 0, "gap_between_the_cells_levels_at_Γ_eV": {"r²SCAN+rVV10": 1.68, "HSE06+D3(BJ)": 2.12}}, "top_of_the_path": {"height_A": -0.55, "from_the_axis_A": 1.7, "closest_contacts_A": ["He to Mo 1.80", "He to Mo 2.16"], "bader_charge_e": -0.09, "widening_A": {"Mo": 0.14}, "largest_move_of_a_sheet_atom_A": 0.22, "cell_moment_muB": 0, "largest_opposed_moments_in_the_atoms'_spheres_muB": {"r²SCAN+rVV10": [0.67, -0.64], "HSE06+D3(BJ)": [0.78, -0.76], "RPBE+D3(0)": [0.38, -0.35]}, "gap_between_the_cells_levels_at_Γ_eV": {"r²SCAN+rVV10": 0.79, "HSE06+D3(BJ)": 1.51}, "energy_of_deforming_the_sheet_alone_eV": 1.23}, "path": {"about": "In r²SCAN+rVV10 on the quicker settings and the coarser mesh, with the smearing's entropy. Here energies count from the first image, in which the gas is already near the sheet, at about -0.01 eV from the free gas. The images include the saddles that were climbed. The others are only roughly relaxed, on springs, and can lie a few per cent over those. Of two humps that mirror each other only one was climbed. ", "images_height_A": [4.61, 4.06, 3.55, 3.19, 2.68, 2.15, 1.62, 1.08, 0.57, 0.06, -0.55, -0.95, -1.47, -2.01, -2.55, -3.09, -3.64, -4.12, -4.65], "images_eV": [0.0, 0.0, 0.02, 0.13, 0.52, 1.35, 2.62, 3.99, 5.14, 5.52, 5.46, 4.98, 3.71, 2.22, 1.09, 0.42, 0.11, 0.02, 0.0], "saddles": [{"height_A": -0.55, "eV": 5.46}]}, "structures": {"about": "Cartesian positions in Å, from r²SCAN+rVV10, of the guest and then of 24 of the sheet's atoms about its way.", "cell": [[14.29, 8.25, 0.0], [-14.29, 8.25, 0.0], [0.0, 0.0, 17.0]], "empty": ["Mo 3.16 -1.82 -0.02", "Mo 1.52 0.88 -0.07", "S 3.10 0.01 1.53", "S 3.17 0.01 -1.58", "Mo -1.52 0.88 -0.07", "O 0.00 0.00 1.02", "S 0.00 0.00 -1.73", "Mo -3.17 3.65 0.00", "S -1.56 2.68 1.53", "S -1.60 2.74 -1.58", "Mo 0.00 3.65 -0.02", "S 1.56 2.68 1.53", "S 1.60 2.74 -1.58", "Mo -1.58 -4.57 0.00", "Mo -3.16 -1.82 -0.02", "S -1.55 -2.69 1.53", "S -1.58 -2.75 -1.58", "Mo 0.00 -1.76 -0.07", "S 1.55 -2.69 1.53", "S 1.58 -2.75 -1.58", "S -4.74 -2.73 1.56", "Mo -4.74 0.92 0.00", "S -3.10 0.01 1.53", "S -3.17 0.01 -1.58"], "well_before_the_top": ["He -0.41 -0.15 4.00", "Mo 3.16 -1.82 -0.02", "Mo 1.52 0.88 -0.07", "S 3.10 0.01 1.53", "S 3.17 0.01 -1.58", "Mo -1.52 0.88 -0.07", "O 0.00 0.00 1.02", "S 0.00 0.00 -1.73", "Mo -3.17 3.65 0.00", "S -1.56 2.68 1.53", "S -1.60 2.74 -1.58", "Mo 0.00 3.65 -0.02", "S 1.56 2.68 1.53", "S 1.60 2.74 -1.58", "Mo -1.58 -4.57 0.00", "Mo -3.16 -1.82 -0.02", "S -1.55 -2.69 1.53", "S -1.58 -2.75 -1.58", "Mo 0.00 -1.76 -0.07", "S 1.55 -2.69 1.53", "S 1.58 -2.75 -1.58", "S -4.74 -2.73 1.56", "Mo -4.75 0.92 0.00", "S -3.10 0.01 1.53", "S -3.17 0.01 -1.58"], "top_of_the_path": ["He -1.55 -0.69 -0.72", "Mo 3.20 -1.84 -0.02", "Mo 1.57 0.89 -0.09", "S 3.10 0.00 1.54", "S 3.23 0.01 -1.58", "Mo -1.52 1.01 -0.15", "O -0.03 0.03 0.90", "S 0.17 0.07 -1.84", "Mo -3.17 3.67 -0.02", "S -1.56 2.72 1.50", "S -1.60 2.83 -1.65", "Mo 0.00 3.67 -0.05", "S 1.54 2.68 1.53", "S 1.63 2.76 -1.59", "Mo -1.57 -4.58 -0.01", "Mo -3.32 -1.91 -0.07", "S -1.54 -2.65 1.43", "S -1.57 -2.80 -1.62", "Mo 0.18 -1.85 -0.13", "S 1.60 -2.73 1.54", "S 1.69 -2.82 -1.64", "S -4.79 -2.76 1.58", "Mo -4.81 0.94 -0.01", "S -3.09 0.02 1.43", "S -3.33 0.08 -1.66"]}, "run_times": ["r²SCAN+rVV10 relaxations of the perfect sheet's unit in VASP, at eight lattice constants (3 atoms): 1,317 s on 8 vCPUs (AMD EPYC).", "r²SCAN+rVV10 relaxation in VASP, with any trials of other spin states, 5 runs (81 to 82 atoms): 324 to 757 s each on 32 vCPUs (AMD EPYC, Intel Xeon).", "a search for resting places and paths, by the learned potential PET-MAD-S 1.6 (82 atoms): 412 s on 8 vCPUs (AMD EPYC).", "r²SCAN+rVV10 relaxation of one image across its path, in VASP, 19 runs (82 atoms): 338 to 2,198 s each on 16 vCPUs (AMD EPYC, Intel Xeon).", "r²SCAN+rVV10 search for a saddle in VASP, with the guest's vibrations and any trials of other spin states there (82 atoms): 4,101 s on 32 vCPUs (AMD EPYC).", "single points in VASP, with any trials of other spin states, by r²SCAN+rVV10, rev-vdW-DF2, RPBE+D3(0), 2 runs (81 to 82 atoms): 2,728 to 3,424 s each on 16 vCPUs (AMD EPYC).", "single points in VASP, with any trials of other spin states, by r²SCAN+rVV10, HSE06+D3(BJ), 3 runs (81 to 82 atoms): 2,090 to 10,008 s each on 32 vCPUs (AMD EPYC).", "single points in VASP, with any trials of other spin states, by r²SCAN+rVV10, HSE06+D3(BJ), 3 runs (1 atoms): 156 to 211 s each on 8 vCPUs (AMD EPYC).", "single points in VASP, with no result as it passed its time limit: 25,204 s on 16 vCPUs (AMD EPYC).", "single points in VASP, with any trials of other spin states, by r²SCAN+rVV10, rev-vdW-DF2, RPBE+D3(0) (82 atoms): 14,151 s on 32 vCPUs (AMD EPYC).", "single points in VASP, with any trials of other spin states, by r²SCAN+rVV10 (81 atoms): 797 s on 16 vCPUs (Intel Xeon).", "single points in VASP, with any trials of other spin states, by r²SCAN+rVV10, rev-vdW-DF2, RPBE+D3(0) (1 atoms): 272 s on 8 vCPUs (AMD EPYC).", "single points in VASP, with any trials of other spin states, by r²SCAN+rVV10 (1 atoms): 49 s on 8 vCPUs (AMD EPYC)."]}